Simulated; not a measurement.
{"material": "HfO2 with Al on 6.25% of the cation sites and H on 3.12% of the anion sites, stress-free", "series": ["HfO2 with 2 Al on cation sites and 2 X on anion sites, in a cell of 32 formula units, stress-free: the element X changes", "Fluorite oxides with 2 Al on cation sites and 2 H on anion sites, in a cell of 32 formula units, stress-free: the host changes", "HfO2 with n Al on cation sites and n H on anion sites, in a cell of 32 formula units, stress-free: the number n changes", "HfO2 with 2 X on cation sites and 2 H on anion sites, in a cell of 32 formula units, stress-free: the element X changes"], "method": "Plane-wave PAW DFT in our DFT code, with static nuclei, in a neutral periodic cell of 32 formula units, Hf30Al2O62H2. Structures were searched with the learned potential PET-MAD, which also proposed the steps, and relaxed on r²SCAN+rVV10's forces at the k-point (¼, ¼, ¼). Values in r²SCAN, PBEsol and LDA are each relaxed again in that functional, on its own lattice, and HSE06's are single points on the r²SCAN+rVV10 structures. Energies, gaps and charges are taken on four k-points that include Γ, after a search for lower electronic states, which also tries spin in the main method, and in the others if the gap is narrow. A gap is between the last filled and the first empty level there, a defect's included. The smooth cutoff is centred at 570 eV, or 510 eV in HSE06. The cell's edges are free and its angles held. The polar phase's long axis is a, its polar and spacer layers alternate along b, and its polar axis is c. Space groups are those of the pure oxides. The starting state was tested for a plateau by relaxing its atoms further, towards 0.001 eV/Å, and then its cell if they moved, and any fall of over 0.5 meV per formula unit was kept. The reversed states and any minimum on a route weren't tested so. The cations are in one fixed quasi-random arrangement. Coordinations are Hoppe's effective ones, with their weighted bond lengths. The dopants' and vacancies' sites aren't searched again in the reversed state, so it can differ in energy. Uniform reversal is a climbing elastic band on which the rows of anions along c are held in step, as is the ions' net shift along a and b. The atoms are otherwise free. A barrier is its top over the starting state. That top wasn't tested for a second unstable direction, so a lower way may lie beside it. The polarisation is half the charge that a reversal moves along c, by Berry phases. Those phases, and the images' and the reversed state's energies, are at (¼, ¼, ¼). The steepest slope is the field along c at which the band's own path would run downhill throughout. Nothing is relaxed in a field, so it only estimates the intrinsic coercive field. Real films switch by nuclei and moving walls, at lower fields. The free path holds no atoms, and its barrier depends on the cell's size. It was searched with PET-MAD, on which its way between the saddles rests. The other methods have only the saddle that is highest in the main one.", "known_errors": ["The checks against measurements give mean differences, for r²SCAN+rVV10 unless another method is named. Our marks were set beforehand. A value's is in brackets, and changes between compositions or stresses have to be within 50% of their size, with 80% going the right way.", "The polarisation by the tetragonal route, against spontaneous ones inferred from Y-doped HfO2 films: 12% off on 3 values (mark 20%). This met our marks.", "That polarisation, against √3 times the remanent one of (111) HfO2 films with Ce, Y or Zr: 2.1 times as large on 5 values (mark 20%); the changes are 46% off; 2 of 2 go the right way. This missed our marks. A remanent value counts only the part of a film that is polar and switches.", "The steepest slope of a uniform reversal's energy against its polarisation, on the route where it's least, against the coercive fields along c of (111) HfO2 films with Ce, Y or Zr: 7.7 times as large on 5 values (mark 50%). This missed our marks. Films switch by nuclei and moving walls.", "Barriers have no measured values. Other dopants weren't checked, nor the effects of vacancies or strain.", "VASP's r²SCAN+rVV10 differs by 4% on 22 barriers (of 74 meV per formula unit on average).", "In undoped crystals, on 24 barriers (of 106 meV per formula unit on average), the differences from the RPA are 5% for r²SCAN+rVV10, 7% for r²SCAN, 5% for PBEsol, 9% for LDA and 12% for HSE06.", "The free path is searched twice, the second time harder, and the lower sound one is kept. ", "Our DFT code warns that the Berry phases' mesh is coarse, but 2×2×4 k-points changed 15 polarisations by 0.3% at most.", "Another quasi-random arrangement of the dopants changed 48 uniform barriers by 11% on average, and 37 meV per formula unit at most."], "starting_state": {"r²SCAN+rVV10": {"a_b_c_A": [5.231, 4.99, 5.006], "volume_per_cation_site_A3": 32.67, "by_element": {"Al": {"coordination": 5.8, "bond_A": 1.941}, "Hf": {"coordination": 6.7, "bond_A": 2.12, "bader_charge_e": 2.72}, "O": {"coordination": 3.3, "bond_A": 2.108, "bader_charge_e": -1.38}, "H": {"coordination": 2.9, "bond_A": 2.03, "bader_charge_e": -0.61}}, "mean_anion_shifts_from_fluorite_A": {"tetragonal_along_a": 0.375, "polar_along_c": 0.259, "antipolar_along_c": 0.29}}, "gap_eV": {"r²SCAN+rVV10": 4.69, "HSE06": 5.83}}, "uniform_reversal": {"by the tetragonal structure": {"motion": "The threefold oxygens go back through their fluorite sites, and the same layers end polar.", "barrier_meV_per_formula_unit": {"r²SCAN+rVV10": 72.9, "r²SCAN": 67.7, "PBEsol": 69.3, "LDA": 72.4, "HSE06": 63.3}, "polarisation_uC_per_cm2": {"r²SCAN+rVV10": 49.4, "r²SCAN": 47.1, "PBEsol": 50.1, "LDA": 53.1}, "steepest_slope_as_a_field_there_and_back_MV_per_cm": {"r²SCAN+rVV10": [16.6, 11.2], "r²SCAN": [16.8, 9.8], "PBEsol": [16.3, 11.5], "LDA": [15.3, 11.8]}, "reversed_state's_energy_meV_per_formula_unit": {"r²SCAN+rVV10": 37.4, "r²SCAN": 36.0, "PBEsol": 34.2, "LDA": 36.0}, "r²SCAN+rVV10": {"tetragonal_minimum": "a distorted one, in which only 60% of the Hf and Zr that could have eight bonds keep them", "anions'_mean_travel_against_the_cations_A": 0.52, "effective_charge_of_an_anion_over_that_travel_e": -1.94, "images": {"charge_switched_uC_per_cm2": [0.0, 7.0, 13.7, 21.0, 28.7, 37.4, 44.7, 53.7, 64.1, 73.3, 82.9, 91.4, 98.8], "energy_meV_per_formula_unit": [0.0, 10.2, 32.0, 50.8, 56.8, 51.2, 46.6, 52.2, 65.8, 72.9, 65.2, 47.1, 37.4], "largest_force_left_eV_per_A": 0.06}}, "top": {"r²SCAN+rVV10": {"a_b_c_A": [5.222, 5.028, 5.029], "volume_per_cation_site_A3": 33.01, "by_element": {"Al": {"coordination": 4.1, "bond_A": 1.835, "bader_charge_e": 2.59}, "Hf": {"coordination": 6.3, "bond_A": 2.112, "bader_charge_e": 2.73}, "O": {"coordination": 3.0, "bond_A": 2.091, "bader_charge_e": -1.38}, "H": {"bond_A": 2.064, "bader_charge_e": -0.62}}, "mean_anion_shifts_from_fluorite_A": {"tetragonal_along_a": 0.338, "polar_along_c": -0.123, "antipolar_along_c": -0.11}}, "gap_eV": {"r²SCAN+rVV10": 4.82, "HSE06": 5.98}}}, "with the layers changing roles": {"motion": "The spacer layers turn polar as the polar ones turn into spacers. Halfway is the Pbcn structure, or the tetragonal one where the antipolar shift vanishes.", "barrier_meV_per_formula_unit": {"r²SCAN+rVV10": 94.6, "r²SCAN": 69.9, "PBEsol": 92.5, "HSE06": 58.4}, "HSE06_along_the_band": {"about": "The r²SCAN+rVV10 top is image 8, where the start is 0. HSE06 was run on each inner image whose r²SCAN+rVV10 energy over the start is positive and exceeds 80% of HSE06's at that top, and its highest counts as its top. Its own path wasn't relaxed.", "energy_by_image_meV_per_formula_unit": {"2": 28.5, "3": 45.8, "4": 43.3, "5": 32.9, "6": 24.6, "7": 37.1, "8": 54.3, "9": 58.4, "10": 51.1, "11": 36.5}}, "another_way": "In r²SCAN+rVV10 this band keeps an antipolar shift halfway, as the Pbcn structure does. A second band to the same state, begun by the tetragonal structure, has a barrier of 71.9 meV per formula unit. So this route's other values aren't for the lowest way to that state.", "polarisation_uC_per_cm2": {"r²SCAN+rVV10": 47.7, "r²SCAN": 45.5, "PBEsol": 48.3, "LDA": 51.3}, "steepest_slope_as_a_field_there_and_back_MV_per_cm": {"r²SCAN+rVV10": [17.1, 11.8], "r²SCAN": [14.7, 8.7], "PBEsol": [11.8]}, "reversed_state's_energy_meV_per_formula_unit": {"r²SCAN+rVV10": 37.9, "r²SCAN": 35.7, "PBEsol": 33.9, "LDA": 35.9}, "no_field": "In LDA the band takes another way, or is too irregular for one.", "antipolar_shift_near_halfway_A": {"r²SCAN+rVV10": 0.38, "r²SCAN": 0.39, "PBEsol": 0.38, "LDA": 0.03}, "r²SCAN+rVV10": {"anions'_mean_travel_against_the_cations_A": 0.506, "effective_charge_of_an_anion_over_that_travel_e": -1.92, "images": {"charge_switched_uC_per_cm2": [0.0, 9.8, 20.1, 29.9, 39.5, 44.3, 48.0, 51.4, 58.8, 65.8, 74.7, 85.4, 95.4], "energy_meV_per_formula_unit": [0.0, 14.1, 47.8, 77.2, 88.2, 85.8, 83.6, 88.6, 94.7, 90.3, 72.9, 48.5, 37.9], "largest_force_left_eV_per_A": 0.07}}, "top": {"r²SCAN+rVV10": {"a_b_c_A": [5.482, 4.959, 5.095], "volume_per_cation_site_A3": 34.63, "by_element": {"Al": {"coordination": 5.8, "bond_A": 1.94}, "Hf": {"coordination": 5.8, "bond_A": 2.08, "bader_charge_e": 2.73}, "O": {"coordination": 2.9, "bond_A": 2.068, "bader_charge_e": -1.38}, "H": {"coordination": 2.7, "bond_A": 2.106, "bader_charge_e": -0.65}}, "mean_anion_shifts_from_fluorite_A": {"tetragonal_along_a": 0.485, "polar_along_c": -0.059, "antipolar_along_c": 0.314}}, "gap_eV": {"r²SCAN+rVV10": 4.97, "HSE06": 6.11}}}, "across the cation planes": {"motion": "The threefold oxygens go on through a plane of cations, by the Pbcm structure. That moves charge the opposite way to the other two routes.", "barrier_meV_per_formula_unit": {"r²SCAN+rVV10": 169.6, "r²SCAN": 184.5, "PBEsol": 165.7, "LDA": 157.6, "HSE06": 198.1}, "polarisation_uC_per_cm2": {"r²SCAN+rVV10": 73.9, "r²SCAN": 76.0, "PBEsol": 73.3, "LDA": 72.2}, "steepest_slope_as_a_field_there_and_back_MV_per_cm": {"r²SCAN+rVV10": [17.8, 15.6], "r²SCAN": [19.1, 17.4], "PBEsol": [18.0, 15.1], "LDA": [17.9, 14.8]}, "reversed_state's_energy_meV_per_formula_unit": {"r²SCAN+rVV10": 38.6, "r²SCAN": 34.7, "PBEsol": 35.5, "LDA": 38.7}, "r²SCAN+rVV10": {"anions'_mean_travel_against_the_cations_A": 0.738, "effective_charge_of_an_anion_over_that_travel_e": -2.04, "images": {"charge_switched_uC_per_cm2": [0.0, 8.1, 19.6, 35.3, 54.1, 74.3, 96.6, 114.8, 129.4, 140.4, 147.9], "energy_meV_per_formula_unit": [0.0, 10.3, 45.7, 101.7, 151.5, 169.6, 151.4, 116.4, 80.2, 47.3, 38.6], "largest_force_left_eV_per_A": 0.06}}, "top": {"r²SCAN+rVV10": {"a_b_c_A": [5.249, 4.954, 4.891], "volume_per_cation_site_A3": 31.79, "by_element": {"Al": {"coordination": 4.8, "bond_A": 1.9, "bader_charge_e": 2.59}, "Hf": {"coordination": 6.4, "bond_A": 2.116, "bader_charge_e": 2.71}, "O": {"coordination": 3.1, "bond_A": 2.091, "bader_charge_e": -1.37}, "H": {"coordination": 3.1, "bond_A": 2.095, "bader_charge_e": -0.6}}, "mean_anion_shifts_from_fluorite_A": {"tetragonal_along_a": 0.389, "polar_along_c": 0.613, "antipolar_along_c": 0.626}}, "gap_eV": {"r²SCAN+rVV10": 4.89, "HSE06": 5.96}}}}, "easiest_uniform_route": {"r²SCAN+rVV10": "with the layers changing roles or by the tetragonal structure (within 2 meV)", "note": "r²SCAN+rVV10 counts the second band with the layers changing roles. The other methods have only the first bands."}, "lowest_free_path_found": {"search": "PET-MAD relaxed 14 paths, towards 3 reversed states. The one that was kept, by its r²SCAN+rVV10 top, began as the route by the tetragonal structure, taken as a moving front. It has 2 high summits in PET-MAD, of which r²SCAN+rVV10 refined 1. No path began from the second, lower band with the layers changing roles, which might have led to a lower one.", "barrier_meV_per_formula_unit": {"r²SCAN+rVV10": 63.5, "r²SCAN": 58.8, "PBEsol": 58.8, "LDA": 60.6, "HSE06": 54.6}, "r²SCAN+rVV10": {"barrier_eV_per_cell": 2.03, "barrier_over_the_lowest_uniform_one": 0.88, "rows_of_oxygen_at_the_top": {"under a fifth of the way": 0, "on their way": 6, "over four fifths of the way": 2}}, "top": {"r²SCAN+rVV10": {"a_b_c_A": [5.209, 5.031, 5.03], "volume_per_cation_site_A3": 32.95, "by_element": {"Al": {"coordination": 4.6, "bond_A": 1.871, "bader_charge_e": 2.59}, "Hf": {"coordination": 6.4, "bond_A": 2.115, "bader_charge_e": 2.72}, "O": {"coordination": 3.1, "bond_A": 2.095, "bader_charge_e": -1.38}, "H": {"coordination": 2.3, "bond_A": 2.035, "bader_charge_e": -0.61}}, "mean_anion_shifts_from_fluorite_A": {"tetragonal_along_a": 0.331, "polar_along_c": -0.129, "antipolar_along_c": -0.092}}, "gap_eV": {"r²SCAN+rVV10": 4.91, "HSE06": 6.08}}}, "changes": {"from": "HfO2, stress-free", "the barrier to uniform reversal by the tetragonal structure, in meV per formula unit": {"r²SCAN+rVV10": -12.7, "r²SCAN": -16.9, "PBEsol": -10.5, "LDA": -6.5, "HSE06": -16.9, "methods_agree_on_the_sign": "yes"}, "the barrier to uniform reversal with the layers changing roles, in meV per formula unit": {"r²SCAN+rVV10": 1.8, "r²SCAN": 4.4, "PBEsol": 2.2, "HSE06": 6.4, "methods_agree_on_the_sign": "too close to tell among these, but there is no value in LDA"}, "the barrier to uniform reversal across the cation planes, in meV per formula unit": {"r²SCAN+rVV10": 1.9, "r²SCAN": 2.5, "PBEsol": -4.8, "LDA": -8.6, "HSE06": -2.0, "methods_agree_on_the_sign": "no"}, "the barrier on the lowest free path found, in meV per formula unit": {"LDA": 0.9, "methods_agree_on_the_sign": "no", "note": "The two paths lead to different reversed states, by different routes, which the methods can rank differently."}, "the polarisation that reverses by the tetragonal structure, in μC/cm²": {"r²SCAN+rVV10": -4.5, "r²SCAN": -5.1, "PBEsol": -4.3, "LDA": -3.8, "methods_agree_on_the_sign": "yes"}, "the polarisation that reverses across the cation planes, in μC/cm²": {"r²SCAN+rVV10": 5.7, "r²SCAN": 6.7, "PBEsol": 5.6, "LDA": 4.8, "methods_agree_on_the_sign": "yes"}}, "r²SCAN+rVV10_structure_at_the_top_by_the_tetragonal_structure": {"cell_A": [[10.444, 0.0, 0.0], [0.0, 10.057, 0.0], [0.0, 0.0, 10.058]], "fractional_positions": {"Al": "0.0073 0.0053 0.0168; 0.2476 0.5106 0.2718", "Hf": "0.0009 0.0095 0.5202; 0.9948 0.2427 0.2559; 0.0180 0.2476 0.7685; 0.9903 0.4995 0.0218; 0.9950 0.5080 0.5185; 0.0018 0.7575 0.2651; 0.0087 0.7561 0.7770; 0.2550 0.0125 0.2752; 0.2579 0.0119 0.7751; 0.2470 0.2588 0.0336; 0.2453 0.2677 0.5091; 0.2571 0.5085 0.7777; 0.2356 0.7529 0.0250; 0.2409 0.7499 0.5166; 0.4867 0.0028 0.0326; 0.4857 0.0003 0.5349; 0.5141 0.2378 0.2856; 0.5136 0.2419 0.7813; 0.4901 0.4998 0.0306; 0.4882 0.4976 0.5276; 0.5042 0.7414 0.2822; 0.5085 0.7426 0.7791; 0.7584 0.9905 0.2784; 0.7608 0.9956 0.7785; 0.7375 0.2349 0.0273; 0.7425 0.2404 0.5289; 0.7621 0.4992 0.2812; 0.7623 0.5018 0.7747; 0.7363 0.7354 0.0316; 0.7413 0.7427 0.5324", "O": "0.1479 0.1253 0.1490; 0.1025 0.1397 0.3951; 0.1517 0.1264 0.6441; 0.0961 0.1133 0.9009; 0.0869 0.3625 0.1235; 0.1656 0.3987 0.3801; 0.0908 0.3687 0.6275; 0.1663 0.3617 0.8780; 0.1578 0.6292 0.1698; 0.0881 0.6509 0.4173; 0.1489 0.6278 0.6601; 0.1028 0.6217 0.9110; 0.0800 0.8705 0.1099; 0.1553 0.8799 0.3760; 0.0855 0.8656 0.6236; 0.1706 0.8556 0.8653; 0.3935 0.1419 0.1527; 0.3548 0.1251 0.4053; 0.3995 0.1350 0.6566; 0.3541 0.1354 0.9065; 0.3295 0.4211 0.1361; 0.4128 0.3668 0.3937; 0.3359 0.3971 0.6319; 0.4160 0.3874 0.8812; 0.3451 0.6233 0.3732; 0.3958 0.6411 0.6400; 0.3557 0.6346 0.9047; 0.3356 0.8892 0.1351; 0.4076 0.8762 0.3901; 0.3315 0.8947 0.6296; 0.4185 0.8918 0.8790; 0.6448 0.1036 0.1530; 0.6059 0.1037 0.4051; 0.6488 0.1129 0.6548; 0.6088 0.1048 0.9039; 0.5784 0.3416 0.1164; 0.6677 0.3484 0.3703; 0.5850 0.3526 0.6233; 0.6727 0.3482 0.8703; 0.6397 0.5998 0.1485; 0.5994 0.6051 0.3966; 0.6444 0.6103 0.6486; 0.6036 0.6052 0.8967; 0.5789 0.8476 0.1217; 0.6602 0.8471 0.3744; 0.5867 0.8566 0.6289; 0.6726 0.8451 0.8723; 0.8998 0.1147 0.1164; 0.8528 0.1384 0.3855; 0.8984 0.1345 0.6480; 0.8362 0.3718 0.1315; 0.9197 0.3941 0.3691; 0.8351 0.3926 0.6183; 0.9161 0.3866 0.8728; 0.8975 0.6165 0.1553; 0.8474 0.6333 0.4029; 0.8970 0.6336 0.6544; 0.8557 0.6347 0.9028; 0.8332 0.8589 0.1479; 0.9118 0.8952 0.3815; 0.8392 0.8874 0.6302; 0.9213 0.9159 0.8840", "H": "0.4097 0.6508 0.1321; 0.8394 0.1478 0.8793"}}, "notes_on_the_results": {"doubts": ["In LDA the band with the layers changing roles settled on another way than in r²SCAN+rVV10, so its top (69.6 meV per formula unit) isn't counted as this route's barrier."]}, "run_times": ["tighter r²SCAN+rVV10 relaxations of the phases in our DFT code, 15 runs (96 atoms): 63 to 377 s each on 8 vCPUs (AMD EPYC 9755).", "one route's r²SCAN+rVV10 relaxations and elastic bands in our DFT code, with starts and steps from PET-MAD, 5 runs (96 atoms): 879 to 1,566 s each on 8 vCPUs (AMD EPYC 9755).", "a search for paths with PET-MAD, and its r²SCAN+rVV10 saddles in our DFT code, 2 runs (96 atoms): 1,567 to 1,670 s each on 16 vCPUs (Intel Xeon 6975P-C, Intel Xeon Platinum 8488C).", "r²SCAN+rVV10 single points in our DFT code, with a search for lower electronic states and Bader charges (96 atoms): 2,642 s on 8 vCPUs (AMD EPYC 9755).", "the phases, bands and saddle relaxed again in r²SCAN, in our DFT code, with steps from PET-MAD (96 atoms): 2,586 s on 8 vCPUs (AMD EPYC 9755).", "tighter r²SCAN relaxations of the phases in our DFT code (96 atoms): 364 s on 8 vCPUs (AMD EPYC 9755).", "r²SCAN single points in our DFT code, with a search for lower electronic states (96 atoms): 1,027 s on 8 vCPUs (AMD EPYC 9755).", "the phases, bands and saddle relaxed again in PBEsol, in our DFT code, with steps from PET-MAD (96 atoms): 1,654 s on 8 vCPUs (AMD EPYC 9755).", "tighter PBEsol relaxations of the phases in our DFT code (96 atoms): 273 s on 8 vCPUs (AMD EPYC 9755).", "PBEsol single points in our DFT code, with a search for lower electronic states (96 atoms): 269 s on 8 vCPUs (AMD EPYC 9755).", "the phases, bands and saddle relaxed again in LDA, in our DFT code, with steps from PET-MAD (96 atoms): 3,934 s on 8 vCPUs (AMD EPYC 9755).", "tighter LDA relaxations of the phases in our DFT code (96 atoms): 264 s on 8 vCPUs (AMD EPYC 9755).", "LDA single points in our DFT code, with a search for lower electronic states (96 atoms): 289 s on 8 vCPUs (AMD EPYC 9755).", "HSE06 single points in our DFT code, with a search for lower electronic states, 2 runs (96 atoms): 78 to 92 s each on one H100.", "r²SCAN+rVV10 single points in our DFT code, with a search for lower electronic states and Berry phases (96 atoms): 3,099 s on 8 vCPUs (AMD EPYC 9755).", "r²SCAN single points in our DFT code, with a search for lower electronic states and Berry phases (96 atoms): 3,395 s on 8 vCPUs (AMD EPYC 9755).", "PBEsol single points in our DFT code, with a search for lower electronic states and Berry phases (96 atoms): 622 s on 8 vCPUs (AMD EPYC 9755).", "LDA single points in our DFT code, with a search for lower electronic states and Berry phases (96 atoms): 625 s on 8 vCPUs (AMD EPYC 9755).", "r²SCAN+rVV10 single points in our DFT code, with a search for lower electronic states, 3 runs (96 atoms): 231 to 347 s each on 8 vCPUs (AMD EPYC 9755)."]}